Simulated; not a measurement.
{"formula": "V2C", "space_group": "P-3m1", "property": "barrier to an atom's migration", "of": {"atom": "V", "mechanism": "vacancy", "path": "the easiest"}, "method": {"name": "r²SCAN in a supercell, on paths from nudged elastic bands in the learned potential PET-MAD", "program": "The DFT code, with UPET 0.3.1 and ASE 3.30 for the paths"}, "notes": ["The barrier is the least energy, above the lowest form of one isolated vacancy, at which the hops that were found join into an endless path. The energy to make the vacancy, its binding to other defects, and zero-point motion are left out.", "The supercell has 54 atoms and repeats every 8.6 Å, with the crystal's lattice held. The vacancy is neutral, since the crystal is a metal.", "The potential's own figures and the size corrections come from structures that the learned potential PET-MAD relaxed and DFT didn't. The potential was trained on r²SCAN.", "Each energy has its own size correction, for the strain between the defect and its periodic copies, which the potential finds in a cell of 324 atoms.", "The search follows a limited number of forms and hops, and can miss a lower path.", "Fixed settings of the search for hops, unless a run says otherwise: BFGS relaxes the defect's forms to 0.015 eV/Å or for 150 steps, whichever comes first. Each hop is first relaxed halfway along, in up to 5 of the roomiest ways past the atoms in between. Only hops that may bear on a barrier, and a few more, get a band, by one of those ways. Another way gets one only if its middle lies below that band's top, so a lower way can be missed. A band starts with 5 to 9 images between its ends, and has springs of 1 eV/Å² and the improved tangent. FIRE moves it to 0.3 eV/Å or for 25 steps, and then, with its top image climbing and looser limits for the others, to 0.04 eV/Å or for 80 steps. A band that passes a resting place is split there. A top image that hasn't settled is then moved on its own, by BFGS. A hop is given up if its ends relax to other places, if over 0.12 eV/Å is left on its top image, or if an atom jumps over 2.2 Å between images. In a larger cell BFGS relaxes each form and saddle to 0.01 eV/Å or for 110 steps, with a saddle kept from moving along its band. Any band still running 120 minutes into the search is stopped, and so is any relaxation at 180 minutes.", "Fixed settings of DFT's correction of a hop: it takes up to 10 quasi-Newton steps, which start from the potential's force constants and move no atom over 0.2 Å. They end once the next is predicted to change the energy by under 0.02 eV, or 0.06 after the last that is allowed, and that change is added. A saddle whose first forces reach 0.15 eV/Å (rms) is also tested by a step off it, if any step is left.", "The remaining notes are on the crystal's structure and ground state.", "A real form can lie above another if it is made at high pressure or temperature. DFT can also misrank two forms, as r²SCAN puts rutile above anatase, and hcp Co above bcc."], "caution": "The crystal's structure or ground state is in some doubt; see the notes after the results.", "values": {"barrier_eV": 2.12, "path_crosses_the_crystal": "in the ab plane", "hops_calculated_in_DFT": [{"between": "two V sites", "length_Å": 2.77, "saddle_above_the_lowest_form_eV": 2.12}], "neighbours_of_the_moving_atom": {"at_the_limiting_saddle": "4 C at 2.60 Å and 4 V at 2.55 Å", "nearest_other_atom_there": "V at 3.14 Å", "nearest_C_there_had_they_not_moved": "2.67 Å", "nearest_C_when_it_is_on_its_lattice_site": "3 at 2.02 Å"}, "size_correction_in_the_barrier_eV": 0.05, "by_the_learned_potential_alone": {"barrier_eV": 2.31, "energies_along_the_limiting_hop_without_size_correction_eV": [0.0, 0.43, 1.85, 2.26, 1.91, 0.44, 0.02], "limiting_hop_bows_by_Å": 0.1}}, "structure": {"cell": {"a": 2.877, "c": 4.502}, "sites": [["V", "2d", "1/3", "2/3", 0.2543], ["C", "1a", 0, 0, 0]], "relaxed_in": "r²SCAN", "starting_structure": "a calculated one from the Materials Project"}, "ground_state": {"method": "r²SCAN", "program": "dft", "energy_above_hull_meV_per_atom": 12, "magnetic_order": "none"}, "notes_on_the_results": {"notes": ["On the potential's vacancy and saddle, r²SCAN found forces of 0.19 eV/Å (rms). Relaxing them in r²SCAN moved atoms by up to 0.03 Å. That took 1 step for the vacancy and 1 step for the saddle.", "Of 5 candidate hops, the potential has a finished band for 3. With no correction for the cell's size, it has the limiting hop's top at 2.26 eV. The lowest hops that this calculation left to the potential are one of 2.88 Å along a, with its top at 3.13 eV; one of 2.83 Å, at 4.35 eV.", "Joining hops into one network in all three directions takes 4.18 eV, by a calculation that rests partly on structures which only the potential relaxed.", "In the supercell the potential has 2.26 eV for the saddle that limits its own easiest path, and on the same structures, with no atom moved, a second potential, PET-OMat, has 2.26 eV.", "The remaining notes are on the crystal's structure and ground state.", "The crystal lies 12 meV per atom above another structure of this formula, one built by analogy with a form of Nb₂C, in space group Pnma."]}, "run_times": {"this_property": ["The learned potential PET-MAD, relaxations and nudged elastic bands for a vacancy's hops, then single points of the smaller cell in PET-OMat (53 atoms, at least 3 paths, minima and saddles relaxed again with 323 atoms): 2.5 min on 16 vCPUs (AMD EPYC).", "The learned potential PET-MAD, finite-difference Hessian to precondition DFT's steps, 2 runs (53 atoms): 32 to 33 s each on 4 vCPUs (Intel Xeon).", "r²SCAN single point, 5 runs (53 atoms, 5×5×5 k-mesh): 42 s to 2.5 min each on 16 vCPUs, summing to 6.7 min.", "Together these used 2.5 vCPU-hours."]}}